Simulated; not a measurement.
{"formula": "Ca2HgO2Br2", "space_group": "C2/m", "property": "elastic stiffness", "method": {"name": "r²SCAN, from the stresses under strains of about 1% with the atoms relaxed, at 0 K", "program": "dft", "known_error": "In our tests of r²SCAN on semiconductors and insulators without moments, the bulk modulus was typically 6% from the measured one (167 crystals), and the shear modulus 4%, mostly too high (57)."}, "notes": ["The constants are the independent ones, in Voigt's notation, with x along a and y in the plane of a and b.", "The first three moduli are a polycrystal's, as Hill's means of Reuss's and Voigt's bounds, and they give the sound speeds and the Debye temperature. The hydrostatic bulk modulus is a single crystal's, in the limit of zero pressure. The minimum conductivity is Cahill's estimate of what vibrations alone would carry in the same solid fully disordered, at high temperature, and isn't the crystal's.", "An elastically stable crystal can still have unstable vibrations.", "The values leave out spin–orbit coupling.", "The remaining notes are on the crystal's structure and ground state.", "The gap in r²SCAN is typically 20 to 30% too narrow, by our tests."], "caution": "Some of these results are doubtful; see the notes after them.", "structure": {"cell": {"a": 11.999, "b": 3.774, "c": 8.167, "beta": 126.68}, "sites": [["Ca", "4i", 0.1814, 0, 0.7756], ["Hg", "2a", 0, 0, 0], ["O", "4i", 0.1913, 0, 0.0687], ["Br", "4i", 0.4213, 0, 0.6176]], "relaxed_in": "r²SCAN", "starting_structure": "a calculated one from the Alexandria database"}, "values": {"bulk_modulus_GPa": 47.4, "shear_modulus_GPa": 9.8, "young_modulus_GPa": 27.6, "poisson_ratio": 0.4, "elastically_stable": true, "elastic_constants_GPa": {"C11": 98.7, "C12": 41.6, "C13": 34.0, "C22": 84.7, "C23": 23.5, "C33": 66.4, "C44": 5.9, "C55": 14.3, "C66": 10.5, "C15": 12.3, "C25": -0.5, "C35": 6.2, "C46": 7.0}, "density_g_per_cm3": 5.29, "hydrostatic_bulk_modulus_GPa": 45.0, "bulk_modulus_bounds_GPa": [45.0, 49.8], "shear_modulus_bounds_GPa": [3.5, 16.2], "universal_anisotropy_index": 18, "bulk_over_shear_modulus": 4.81, "young_moduli_along_x_y_z_GPa": [62.3, 62.8, 52.8], "linear_compressibilities_along_x_y_z_per_TPa": [4.67, 6.35, 11.2], "longitudinal_sound_speed_km_per_s": 3.38, "transverse_sound_speed_km_per_s": 1.36, "mean_sound_speed_km_per_s": 1.54, "debye_temperature_K": 166, "minimum_lattice_thermal_conductivity_W_per_m_K": 0.44}, "ground_state": {"method": "r²SCAN", "program": "dft", "energy_above_hull_meV_per_atom": 0, "magnetic_order": "none"}, "notes_on_the_results": {"notes": ["The crystal is so anisotropic that its polycrystal's shear modulus, and what follows from that, is only a rough guide. The stiffness against a strain in the proportions ε₄ = 1, ε₆ = −0.7 is so near zero that a small error could make the crystal unstable.", "With so soft a strain, the shear modulus, and all that follows from that, is rough."]}, "run_times": {"this_property": ["r²SCAN relaxation in a fixed cell for the elastic constants, 5 runs (7 atoms, 135 k-points): from 15 s (2 steps) to 28 s (5 steps) on 4 vCPUs (Intel Xeon), summing to 2.1 min.", "r²SCAN relaxation in a fixed cell for the elastic constants, 4 runs (7 atoms, 135 k-points, 5 steps): 5 to 11 s each on 16 vCPUs, summing to 29 s.", "Together these used 16 vCPU-minutes."]}}